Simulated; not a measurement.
{"formula": "La3MgSn12", "space_group": "P4/mmm", "property": "electric field gradients and quadrupole couplings", "method": {"name": "r²SCAN", "program": "dft", "known_error": "In our tests on 74 crystals, 83 quadrupole couplings of various elements lay typically 10% from the measured ones, and within 25% four times in five, though small ones can be far off."}, "notes": ["The gradients are for atoms at rest. Vzz is the tensor's principal value of largest size. A coupling is the size of eQVzz/h, for the isotope's tabulated quadrupole moment Q (Stone, IAEA, INDC(NDS)-0833, 2021). A site's number counts its element's sites in the structure's order.", "Spin–orbit coupling is left out, which can move the gradients at and beside Sn. In our tests it moved some heavy elements' by next to nothing, and Bi's in Bi₂Se₃ by over half.", "The remaining notes are on the crystal's structure and ground state.", "r²SCAN puts grey tin, the reference for Sn, about 0.1 eV per atom too far below white tin, the metal (against the real difference in Mehl et al., arXiv:2010.07168). So a metal's formation energy can be about 0.1 eV too high for each Sn atom, as our fit to measured intermetallics also finds, with a wide scatter. That changes its energy above the hull only where elemental Sn is a competing phase."], "caution": "Some of these results are doubtful; see the notes after them.", "values": {"sites": {"La1": {"Vzz_1e21_V_per_m2": 0.5, "asymmetry": 0.0, "Vzz_axis": "along c", "isotope": "139La", "quadrupole_coupling_size_MHz": 2.48, "highest_NQR_line_MHz": 0.532}, "La2": {"Vzz_1e21_V_per_m2": 1.32, "asymmetry": 0.0, "Vzz_axis": "along c", "isotope": "139La", "quadrupole_coupling_size_MHz": 6.58, "highest_NQR_line_MHz": 1.41}, "Mg": {"Vzz_1e21_V_per_m2": -0.1, "asymmetry": 0.0, "isotope": "25Mg", "quadrupole_coupling_size_MHz": 0.492, "highest_NQR_line_MHz": 0.148}, "Sn1": {"Vzz_1e21_V_per_m2": 17.3, "asymmetry": 0.0}, "Sn2": {"Vzz_1e21_V_per_m2": null}, "Sn3": {"Vzz_1e21_V_per_m2": 19.4, "asymmetry": 0.0}, "Sn4": {"Vzz_1e21_V_per_m2": 17.5, "asymmetry": 0.04}, "Sn5": {"Vzz_1e21_V_per_m2": 12.4, "asymmetry": 0.25}}}, "structure": {"cell": {"a": 4.782, "c": 18.963}, "sites": [["La", "1a", 0, 0, 0], ["La", "2g", 0, 0, 0.2507], ["Mg", "1b", 0, 0, 0.5], ["Sn", "1c", 0.5, 0.5, 0], ["Sn", "1d", 0.5, 0.5, 0.5], ["Sn", "2h", 0.5, 0.5, 0.2547], ["Sn", "4i", 0, 0.5, 0.1267], ["Sn", "4i", 0, 0.5, 0.3844]], "relaxed_in": "r²SCAN", "starting_structure": "a calculated one from the Alexandria database"}, "ground_state": {"method": "r²SCAN", "program": "dft", "energy_above_hull_meV_per_atom": 56, "magnetic_order": "none"}, "notes_on_the_results": {"notes": ["In 10²¹ V/m², Vzz comes out as −0.18 (asymmetry 0.00) at Sn2. That isn't given as a value, since it changes much with the k-points.", "At La1, a coarser mesh of k-points changes the gradient by 12%.", "At La2, a coarser mesh of k-points changes the gradient by 12%.", "At Mg, Sn1, Sn3, Sn4 and Sn5, a coarser mesh of k-points may change the gradient by up to a quarter, or by 0.04 × 10²¹ V/m² where it is small."]}, "run_times": {"this_property": ["r²SCAN single point with electric field gradients, 2 runs (16 atoms): 11 s (484 k-points) and 26 s (256 k-points) on 16 vCPUs."]}}